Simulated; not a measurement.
{"material": "CaAu₅ on GaAs(001)", "family": "metallic compounds on III–V and II–VI semiconductors", "design": {"semiconductor": "GaAs", "face": "(001)", "contact": "CaAu5"}, "name": "CaAu₅ on GaAs(001)", "semiconductor": "GaAs", "semiconductor_face": "(001)", "contact": "CaAu5", "contact_structure": "relaxed from COD 1510549", "contact_space_group": "F-43m", "spin": "none, so any magnetic order is left out", "terminating_element": null, "segregated_element": null, "method": "Periodic cells of alternating semiconductor and contact, each with two interfaces and its own orientation of the contact, which takes the strain. The learned potential PET-MAD chose each cell's endings and arrangement. Our DFT code then relaxed all but the semiconductor's middle in r²SCAN (PAW, 480 eV). A barrier joins r²SCAN's Fermi level to the bulk's HSE06 band edges through the electrostatic potential in that middle, with spin–orbit coupling in the valence edge. It and the interface energy are means of the cell's two interfaces. The interface energy is against the bulk semiconductor and the strained contact, whose strain energy is the learned potential's, at the chemical potentials given, which are in the middle of any range that is left free, and against the pure element for any added atoms. That with no reservoir has each cell at the potentials that favour it least, of those that the two crystals allow. A relaxation has settled once its forces are under 0.12 eV/Å and the next step promises under 0.03 eV, or once they are under 0.35 eV/Å and two steps have gained under 0.03 eV.", "check_against_measurements": {"summary": "This method failed its comparison with measurements on such contacts. Against 47 published barriers of cleanly laid contacts on III–V crystals, nearly all pure metals and two on an antimony-covered face, it was 0.30 eV off (root mean square), and 0.19 eV too low on average. The difference between two contacts on one crystal was 0.22 eV off, which is worse than the 0.17 eV of predicting none, though the difference between two semiconductors under one metal did beat that. These compounds, the ordered alloys and interface energies are unchecked. So these values are this method's, and aren't known to be a real contact's.", "properties": {}}, "notes": ["arsenic's chemical potential is against its layers as r²SCAN relaxed them, which lie much further apart than in grey arsenic", "every interface is clean and at 0 K; the search lets the outer 3 to 4 Å of each crystal mix, which for a reactive metal can take up most or all of the contact, as that may be only 11 Å thick", "the search is short and can miss the lowest arrangement, and the barriers have no image lowering or band bending", "the k-mesh is shifted to leave out the zone's centre, so states at a band's very edge aren't sampled; a negative barrier means that the Fermi level lies in the band, and its size is rough", "VASP supplied the band edges' small steps from the k-mesh to the true extrema, and the spin–orbit shift"], "caution": "Some of these results are doubtful; see the notes after them.", "electron_barrier_eV": 0.51, "hole_barrier_eV": 0.72, "hse06_band_gap_eV": 1.23, "interface_energy_J_per_m2": 0.4, "interface_energy_with_no_reservoir_J_per_m2": 1.22, "values_are": "means over the cells", "cells_without_a_result": 0, "barrier_standard_error_eV": 0.11, "barrier_standard_error_is": "from these cells' scatter", "chemical_potentials_against_the_elements_eV": {"Ga": -0.45, "As": -0.45, "Ca": -1.34, "Au": -0.27}, "cells": [{"contact_face": "(111)", "contact_strains_percent": [2.9, -1.0], "area_angstrom2": 80.4, "formula": "As44Au46Ca15Ga40", "electron_barrier_eV": 0.62, "hole_barrier_eV": 0.6, "interface_energy_J_per_m2": 0.23, "k_mesh": [6, 2, 1], "largest_force_eV_per_angstrom": 0.081, "relaxation_settled": true, "thickest_mixed_layer_angstrom": 0.1, "contact_atoms": 61, "contact_atoms_over_3.6_angstrom_from_the_semiconductors": 47, "structure_from_the_learned_potential": {"lattice_angstrom": [[4.01, 4.01, 0.0], [-12.029, 8.019, 0.0], [-0.176, -2.638, 40.087]], "species": ["Au", "Au", "Au", "Au", "Au", "Au", "Au", "Au", "Au", "Au", "Au", "Au", "Au", "Ca", "Ca", "Ca", "Ca", "As", "As", "Au", "As", "As", "Ga", "Ga", "Ga", "Ga", "Ga", "As", "As", "As", "As", "As", "Ga", "Ga", "Ga", "Ga", "Ga", "As", "As", "As", "As", "As", "Ga", "Ga", "Ga", "Ga", "Ga", "As", "As", "As", "As", "As", "Ga", "Ga", "Ga", "Ga", "Ga", "As", "As", "As", "As", "As", "Ga", "Ga", "Ga", "Ga", "Ga", "As", "As", "As", "As", "As", "Ga", "Ga", "Ga", "Ga", "Ga", "As", "As", "As", "As", "As", "Ga", "Ga", "Ga", "Ga", "Ga", "As", "As", "As", "As", "As", "Ga", "Ga", "Ga", "Ga", "Ga", "As", "As", "As", "As", "As", "Au", "Ca", "Ca", "Ca", "Au", "Ca", "Ca", "Au", "Au", "Au", "Au", "Au", "Au", "Au", "Au", "Au", "Au", "Au", "Au", "Au", "Au", "Au", "Ca", "Ca", "Ca", "Au", "Au", "Au", "Au", "Au", "Au", "Au", "Au", "Au", "Au", "Au", "Au", "Au", "Au", "Au", "Ca", "Ca", "Ca"], "cartesian_positions_angstrom": [[-0.839, 4.174, -15.97], [-2.731, 2.192, -15.926], [-6.8, 8.428, -15.856], [-1.451, 7.093, -15.743], [-9.405, 9.043, -15.63], [-4.087, 7.874, -15.603], [-6.023, 5.759, -15.556], [-7.396, 10.998, -15.438], [-0.084, 1.602, -15.339], [1.878, 3.654, -14.504], [-3.446, 5.294, -14.318], [-8.552, 6.446, -14.25], [-0.463, 5.586, -13.628], [-1.901, 2.937, -13.168], [-2.221, 8.084, -12.902], [-6.176, 8.157, -12.921], [-10.39, 8.487, -12.811], [-4.034, 5.92, -11.653], [-8.033, 10.198, -11.567], [-8.11, 6.159, -11.549], [0.02, 5.216, -11.217], [0.114, 2.636, -11.177], [-6.039, 6.001, -10.066], [-2.152, 5.855, -9.988], [-6.14, 10.039, -9.983], [-9.827, 10.154, -9.876], [-1.88, 1.973, -9.814], [-2.015, 7.964, -8.647], [-6.006, 8.001, -8.597], [-9.995, 8.05, -8.568], [-2.11, 3.974, -8.444], [2.088, 4.03, -8.38], [-3.999, 8.008, -7.162], [-7.994, 8.006, -7.128], [-4.111, 3.998, -7.068], [-0.026, 4.02, -7.081], [-11.934, 8.037, -7.028], [0.014, 2.026, -5.656], [-8.015, 5.998, -5.708], [-8.003, 10.004, -5.679], [-0.018, 6.012, -5.663], [-4.025, 6.025, -5.692], [-6.015, 10.024, -4.253], [-2.005, 6.015, -4.253], [-6.015, 6.015, -4.253], [2.005, 2.005, -4.253], [-2.005, 2.005, -4.253], [-10.024, 8.019, -2.835], [-6.015, 4.01, -2.835], [-6.015, 8.019, -2.835], [2.005, 4.01, -2.835], [-2.005, 4.01, -2.835], [-4.01, 8.019, -1.418], [0.0, 4.01, -1.418], [-4.01, 4.01, -1.418], [-8.019, 8.019, -1.418], [0.0, 0.0, -1.418], [-8.019, 6.015, 0.0], [0.0, 6.015, 0.0], [-4.01, 6.015, 0.0], [-8.019, 10.024, 0.0], [0.0, 2.005, 0.0], [-2.005, 6.015, 1.418], [2.005, 2.005, 1.418], [-2.005, 2.005, 1.418], [-6.015, 6.015, 1.418], [-6.015, 10.024, 1.418], [-2.005, 8.019, 2.835], [2.005, 4.01, 2.835], [-2.005, 4.01, 2.835], [-6.015, 8.019, 2.835], [-10.024, 8.019, 2.835], [0.0, 4.01, 4.253], [-8.019, 8.019, 4.253], [0.0, 0.0, 4.253], [-4.01, 4.01, 4.253], [-4.01, 8.019, 4.253], [-0.008, 6.002, 5.683], [-8.024, 10.032, 5.687], [0.006, 2.006, 5.695], [-4.013, 6.007, 5.657], [-8.022, 6.025, 5.666], [-6.012, 6.039, 7.068], [-6.01, 10.028, 7.086], [-2.03, 5.97, 7.087], [-2.011, 2.005, 7.097], [2.012, 2.037, 7.127], [-2.041, 8.015, 8.427], [-9.958, 8.023, 8.522], [-5.946, 8.035, 8.509], [-2.074, 3.972, 8.545], [2.002, 4.045, 8.578], [-7.942, 11.982, 9.914], [-7.921, 7.972, 9.929], [-4.152, 4.024, 9.927], [-0.072, 4.042, 9.954], [-3.923, 8.077, 9.959], [-4.236, 6.012, 11.358], [-0.458, 6.012, 11.434], [-7.89, 9.978, 11.451], [0.2, 2.067, 11.5], [-7.858, 6.021, 11.527], [-2.192, 2.605, 12.045], [-9.874, 7.971, 12.59], [-5.86, 8.153, 12.623], [2.362, 3.848, 12.605], [-2.426, 5.56, 13.006], [-5.777, 4.571, 13.603], [-0.488, 3.069, 14.409], [0.278, 0.272, 15.237], [-3.806, 6.573, 15.214], [2.313, 2.407, 15.314], [-4.496, 9.218, 15.28], [-6.481, 7.104, 15.38], [1.587, 5.063, 15.402], [-3.176, 3.892, 15.309], [-9.048, 7.819, 15.42], [-1.113, 5.89, 15.371], [-7.192, 9.791, 17.121], [-5.812, 4.529, 17.033], [-0.5, 3.16, 17.351], [-10.348, 8.941, 17.616], [-4.855, 7.648, 17.576], [0.424, 6.367, 17.566], [-8.053, 6.729, 18.245], [-2.698, 5.444, 18.163], [2.656, 4.027, 18.193], [-6.063, 8.767, 19.851], [-4.728, 3.431, 19.829], [0.637, 2.073, 19.917], [-10.772, 7.4, 19.923], [-5.353, 6.099, 19.842], [-0.018, 4.772, 19.817], [-8.732, 9.39, 19.903], [-3.37, 8.116, 19.9], [-2.057, 2.74, 19.832], [-8.048, 6.782, 21.507], [-2.717, 5.478, 21.581], [2.639, 4.026, 21.568], [-7.233, 9.872, 22.228], [-5.744, 4.563, 22.121], [-0.606, 3.309, 22.043], [-4.937, 7.736, 22.631], [0.374, 6.357, 22.633], [-10.276, 8.929, 22.614]]}, "structure_relaxed_in_r2scan": {"lattice_angstrom": [[4.01, 4.01, 0.0], [-12.029, 8.019, 0.0], [-0.186, -2.607, 40.038]], "species": ["Au", "Au", "Au", "Au", "Au", "Au", "Au", "Au", "Au", "Au", "Au", "Au", "Au", "Ca", "Ca", "Ca", "Ca", "As", "As", "Au", "As", "As", "Ga", "Ga", "Ga", "Ga", "Ga", "As", "As", "As", "As", "As", "Ga", "Ga", "Ga", "Ga", "Ga", "As", "As", "As", "As", "As", "Ga", "Ga", "Ga", "Ga", "Ga", "As", "As", "As", "As", "As", "Ga", "Ga", "Ga", "Ga", "Ga", "As", "As", "As", "As", "As", "Ga", "Ga", "Ga", "Ga", "Ga", "As", "As", "As", "As", "As", "Ga", "Ga", "Ga", "Ga", "Ga", "As", "As", "As", "As", "As", "Ga", "Ga", "Ga", "Ga", "Ga", "As", "As", "As", "As", "As", "Ga", "Ga", "Ga", "Ga", "Ga", "As", "As", "As", "As", "As", "Au", "Ca", "Ca", "Ca", "Au", "Ca", "Ca", "Au", "Au", "Au", "Au", "Au", "Au", "Au", "Au", "Au", "Au", "Au", "Au", "Au", "Au", "Au", "Ca", "Ca", "Ca", "Au", "Au", "Au", "Au", "Au", "Au", "Au", "Au", "Au", "Au", "Au", "Au", "Au", "Au", "Au", "Ca", "Ca", "Ca"], "cartesian_positions_angstrom": [[-0.811, 4.197, -15.929], [-2.722, 2.215, -15.923], [-6.795, 8.442, -15.846], [-1.414, 7.113, -15.662], [-9.401, 9.044, -15.557], [-4.073, 7.864, -15.603], [-6.043, 5.775, -15.535], [-7.394, 11.009, -15.418], [-0.079, 1.626, -15.334], [1.896, 3.688, -14.511], [-3.462, 5.315, -14.33], [-8.581, 6.462, -14.278], [-0.488, 5.59, -13.57], [-1.919, 2.944, -13.15], [-2.202, 8.096, -12.854], [-6.187, 8.176, -12.892], [-10.443, 8.443, -12.773], [-3.965, 5.924, -11.63], [-8.099, 10.169, -11.532], [-8.116, 6.168, -11.562], [0.036, 5.192, -11.161], [0.09, 2.655, -11.138], [-6.039, 6.007, -10.116], [-2.133, 5.857, -9.964], [-6.144, 10.036, -10.024], [-9.842, 10.141, -9.838], [-1.903, 1.983, -9.801], [-2.005, 7.984, -8.64], [-5.998, 8.002, -8.608], [-10.01, 8.029, -8.557], [-2.111, 3.978, -8.411], [2.093, 4.037, -8.361], [-4.0, 8.016, -7.176], [-7.988, 7.993, -7.148], [-4.12, 4.004, -7.061], [-0.022, 4.02, -7.079], [-11.93, 8.028, -7.016], [0.013, 2.027, -5.646], [-8.013, 5.998, -5.699], [-8.003, 9.992, -5.677], [-0.018, 6.012, -5.654], [-4.024, 6.033, -5.688], [-6.015, 10.024, -4.253], [-2.005, 6.015, -4.253], [-6.015, 6.015, -4.253], [2.005, 2.005, -4.253], [-2.005, 2.005, -4.253], [-10.024, 8.019, -2.835], [-6.015, 4.01, -2.835], [-6.015, 8.019, -2.835], [2.005, 4.01, -2.835], [-2.005, 4.01, -2.835], [-4.01, 8.019, -1.418], [0.0, 4.01, -1.418], [-4.01, 4.01, -1.418], [-8.019, 8.019, -1.418], [0.0, 0.0, -1.418], [-8.019, 6.015, 0.0], [0.0, 6.015, 0.0], [-4.01, 6.015, 0.0], [-8.019, 10.024, 0.0], [0.0, 2.005, 0.0], [-2.005, 6.015, 1.418], [2.005, 2.005, 1.418], [-2.005, 2.005, 1.418], [-6.015, 6.015, 1.418], [-6.015, 10.024, 1.418], [-2.005, 8.019, 2.835], [2.005, 4.01, 2.835], [-2.005, 4.01, 2.835], [-6.015, 8.019, 2.835], [-10.024, 8.019, 2.835], [0.0, 4.01, 4.253], [-8.019, 8.019, 4.253], [0.0, 0.0, 4.253], [-4.01, 4.01, 4.253], [-4.01, 8.019, 4.253], [-0.009, 6.005, 5.676], [-8.024, 10.032, 5.68], [0.007, 2.01, 5.687], [-4.01, 6.009, 5.655], [-8.024, 6.024, 5.661], [-6.012, 6.036, 7.066], [-6.012, 10.02, 7.09], [-2.024, 5.98, 7.095], [-2.01, 2.011, 7.091], [2.013, 2.035, 7.126], [-2.041, 8.026, 8.432], [-9.963, 8.02, 8.513], [-5.947, 8.022, 8.506], [-2.069, 3.98, 8.537], [2.006, 4.053, 8.563], [-7.949, 11.981, 9.909], [-7.929, 7.942, 9.919], [-4.14, 4.041, 9.932], [-0.058, 4.046, 9.949], [-3.928, 8.058, 9.974], [-4.279, 6.013, 11.362], [-0.477, 6.033, 11.399], [-7.87, 9.953, 11.403], [0.254, 2.062, 11.456], [-7.879, 6.016, 11.519], [-2.163, 2.44, 11.922], [-9.862, 7.957, 12.628], [-5.879, 8.154, 12.661], [2.437, 3.762, 12.675], [-2.421, 5.566, 13.023], [-5.773, 4.582, 13.568], [-0.506, 3.078, 14.355], [0.283, 0.271, 15.235], [-3.803, 6.591, 15.192], [2.3, 2.393, 15.334], [-4.498, 9.206, 15.317], [-6.475, 7.085, 15.413], [1.578, 5.06, 15.403], [-3.184, 3.907, 15.304], [-9.059, 7.805, 15.475], [-1.101, 5.907, 15.375], [-7.207, 9.778, 17.042], [-5.806, 4.518, 17.032], [-0.515, 3.121, 17.357], [-10.394, 8.971, 17.64], [-4.865, 7.656, 17.591], [0.446, 6.384, 17.551], [-8.065, 6.736, 18.257], [-2.698, 5.438, 18.165], [2.644, 4.014, 18.216], [-6.075, 8.769, 19.845], [-4.732, 3.424, 19.814], [0.632, 2.07, 19.975], [-10.763, 7.405, 19.926], [-5.36, 6.092, 19.837], [-0.026, 4.756, 19.765], [-8.732, 9.414, 19.904], [-3.367, 8.097, 19.884], [-2.054, 2.725, 19.818], [-8.016, 6.78, 21.413], [-2.738, 5.464, 21.498], [2.653, 4.082, 21.53], [-7.205, 9.886, 22.212], [-5.764, 4.564, 22.098], [-0.656, 3.375, 22.026], [-4.933, 7.747, 22.632], [0.371, 6.383, 22.631], [-10.26, 8.949, 22.618]]}}, {"contact_face": "(100)", "contact_strains_percent": [2.9, 2.9], "area_angstrom2": 64.3, "formula": "As28Au36Ca10Ga32", "electron_barrier_eV": 0.4, "hole_barrier_eV": 0.83, "interface_energy_J_per_m2": 0.57, "rough_electron_barriers_at_the_semiconductors_upper_and_lower_faces_from_the_field_in_its_middle_eV": [0.2, 0.6], "k_mesh": [4, 4, 1], "largest_force_eV_per_angstrom": 0.07, "relaxation_settled": true, "thickest_mixed_layer_angstrom": 1.2, "contact_atoms": 46, "contact_atoms_over_3.6_angstrom_from_the_semiconductors": 30, "structure_from_the_learned_potential": {"lattice_angstrom": [[8.019, 0.0, 0.0], [0.0, 8.019, 0.0], [-0.337, -1.732, 36.009]], "species": ["Au", "Au", "Au", "Au", "Ca", "Ca", "Au", "Au", "Au", "Au", "Au", "Au", "Ga", "Ga", "Ga", "Ga", "As", "As", "As", "As", "Ga", "Ga", "Ga", "Ga", "As", "As", "As", "As", "Ga", "Ga", "Ga", "Ga", "As", "As", "As", "As", "Ga", "Ga", "Ga", "Ga", "As", "As", "As", "As", "Ga", "Ga", "Ga", "Ga", "As", "As", "As", "As", "Ga", "Ga", "Ga", "Ga", "As", "As", "As", "As", "Ga", "Ga", "Ga", "Ga", "As", "As", "As", "As", "Ca", "Ca", "Ga", "Ga", "Ga", "Ga", "Ca", "Ca", "Au", "Au", "Au", "Au", "Au", "Au", "Au", "Au", "Au", "Au", "Ca", "Ca", "Au", "Au", "Au", "Au", "Au", "Au", "Au", "Au", "Au", "Au", "Ca", "Ca", "Au", "Au", "Au", "Au", "Au", "Au"], "cartesian_positions_angstrom": [[3.093, 0.84, -14.054], [7.109, 4.842, -14.054], [4.886, 3.181, -14.051], [0.876, 7.191, -14.053], [5.992, -0.001, -13.171], [1.984, 4.007, -13.172], [5.102, 5.247, -12.12], [1.09, 1.235, -12.118], [6.902, 2.77, -12.13], [2.894, 6.78, -12.132], [-0.01, 6.012, -11.549], [3.999, 2.001, -11.547], [6.087, 5.969, -9.944], [2.076, 1.959, -9.943], [1.92, 6.05, -9.951], [5.929, 2.039, -9.95], [6.015, 8.015, -8.575], [2.005, 4.005, -8.576], [6.018, 4.002, -8.487], [2.008, -0.007, -8.488], [4.028, -0.004, -7.089], [0.019, 4.007, -7.089], [8.003, -0.003, -7.091], [3.993, 4.009, -7.091], [4.01, 6.011, -5.676], [4.01, 2.002, -5.679], [8.02, 6.012, -5.677], [8.02, 2.001, -5.678], [6.015, 2.005, -4.253], [6.015, 6.015, -4.253], [2.005, 2.005, -4.253], [2.005, 6.015, -4.253], [6.015, 4.01, -2.835], [6.015, 0.0, -2.835], [2.005, 4.01, -2.835], [2.005, 0.0, -2.835], [0.0, 0.0, -1.418], [0.0, 4.01, -1.418], [4.01, 0.0, -1.418], [4.01, 4.01, -1.418], [0.0, 2.005, 0.0], [0.0, 6.015, 0.0], [4.01, 2.005, 0.0], [4.01, 6.015, 0.0], [2.005, 6.015, 1.418], [2.005, 2.005, 1.418], [6.015, 6.015, 1.418], [6.015, 2.005, 1.418], [2.005, 0.0, 2.835], [2.005, 4.01, 2.835], [6.015, 0.0, 2.835], [6.015, 4.01, 2.835], [4.01, 4.01, 4.253], [4.01, 0.0, 4.253], [8.019, 4.01, 4.253], [8.019, 0.0, 4.253], [4.055, 6.01, 5.693], [4.01, 2.009, 5.684], [8.018, 6.018, 5.684], [8.065, 2.0, 5.693], [6.023, 2.052, 7.043], [2.013, 6.062, 7.041], [2.061, 1.972, 7.148], [6.07, 5.982, 7.149], [5.839, 0.077, 8.574], [1.829, 4.087, 8.571], [1.883, 7.942, 8.654], [5.893, 3.931, 8.658], [4.057, 5.849, 9.65], [0.048, 1.839, 9.651], [7.764, 4.915, 10.01], [3.752, 0.904, 10.012], [6.684, 7.322, 10.855], [2.672, 3.325, 10.858], [5.393, 2.684, 11.846], [1.384, 6.686, 11.853], [4.441, 7.567, 12.126], [0.43, 3.562, 12.126], [2.306, 1.464, 12.664], [6.309, 5.472, 12.675], [7.518, 0.84, 12.768], [3.505, 4.844, 12.793], [4.608, 1.276, 14.421], [6.742, 3.268, 14.433], [0.593, 5.282, 14.427], [2.725, 7.296, 14.438], [1.622, 2.303, 15.449], [5.631, 6.316, 15.457], [0.677, 7.294, 16.294], [4.693, 3.289, 16.29], [2.663, 5.24, 16.235], [6.662, 1.228, 16.25], [3.625, 0.284, 17.237], [7.633, 4.292, 17.238], [6.7, 7.276, 18.215], [2.685, 3.269, 18.202], [4.607, 5.303, 18.217], [0.6, 1.294, 18.215], [5.658, 2.277, 19.099], [1.652, 6.287, 19.097], [4.702, 7.377, 20.051], [0.696, 3.369, 20.048], [6.6, 5.215, 20.063], [2.596, 1.213, 20.058], [7.661, 0.277, 21.104], [3.652, 4.291, 21.103]]}, "structure_relaxed_in_r2scan": {"lattice_angstrom": [[8.019, 0.0, 0.0], [0.0, 8.019, 0.0], [-0.289, -1.731, 35.962]], "species": ["Au", "Au", "Au", "Au", "Ca", "Ca", "Au", "Au", "Au", "Au", "Au", "Au", "Ga", "Ga", "Ga", "Ga", "As", "As", "As", "As", "Ga", "Ga", "Ga", "Ga", "As", "As", "As", "As", "Ga", "Ga", "Ga", "Ga", "As", "As", "As", "As", "Ga", "Ga", "Ga", "Ga", "As", "As", "As", "As", "Ga", "Ga", "Ga", "Ga", "As", "As", "As", "As", "Ga", "Ga", "Ga", "Ga", "As", "As", "As", "As", "Ga", "Ga", "Ga", "Ga", "As", "As", "As", "As", "Ca", "Ca", "Ga", "Ga", "Ga", "Ga", "Ca", "Ca", "Au", "Au", "Au", "Au", "Au", "Au", "Au", "Au", "Au", "Au", "Ca", "Ca", "Au", "Au", "Au", "Au", "Au", "Au", "Au", "Au", "Au", "Au", "Ca", "Ca", "Au", "Au", "Au", "Au", "Au", "Au"], "cartesian_positions_angstrom": [[3.12, 0.81, -14.015], [7.135, 4.814, -14.015], [4.848, 3.201, -14.03], [0.837, 7.212, -14.033], [5.989, -0.012, -13.1], [1.982, 3.997, -13.101], [5.108, 5.249, -12.128], [1.096, 1.237, -12.126], [6.892, 2.75, -12.146], [2.883, 6.76, -12.149], [-0.002, 6.011, -11.536], [4.008, 2.001, -11.534], [6.1, 5.999, -9.96], [2.09, 1.99, -9.959], [1.92, 6.031, -9.961], [5.93, 2.02, -9.96], [6.014, 8.018, -8.548], [2.004, 4.011, -8.549], [6.019, 4.01, -8.51], [2.01, -0.001, -8.508], [4.019, 0.003, -7.101], [0.009, 4.012, -7.102], [8.014, -0.002, -7.106], [4.005, 4.006, -7.106], [4.01, 6.013, -5.676], [4.01, 2.006, -5.669], [8.02, 6.015, -5.67], [8.02, 2.004, -5.675], [6.015, 2.005, -4.253], [6.015, 6.015, -4.253], [2.005, 2.005, -4.253], [2.005, 6.015, -4.253], [6.015, 4.01, -2.835], [6.015, 0.0, -2.835], [2.005, 4.01, -2.835], [2.005, 0.0, -2.835], [0.0, 0.0, -1.418], [0.0, 4.01, -1.418], [4.01, 0.0, -1.418], [4.01, 4.01, -1.418], [0.0, 2.005, 0.0], [0.0, 6.015, 0.0], [4.01, 2.005, 0.0], [4.01, 6.015, 0.0], [2.005, 6.015, 1.418], [2.005, 2.005, 1.418], [6.015, 6.015, 1.418], [6.015, 2.005, 1.418], [2.005, 0.0, 2.835], [2.005, 4.01, 2.835], [6.015, 0.0, 2.835], [6.015, 4.01, 2.835], [4.01, 4.01, 4.253], [4.01, 0.0, 4.253], [8.019, 4.01, 4.253], [8.019, 0.0, 4.253], [4.052, 6.013, 5.682], [4.017, 2.008, 5.672], [8.026, 6.017, 5.672], [8.06, 2.003, 5.682], [6.024, 2.039, 7.055], [2.014, 6.05, 7.053], [2.061, 1.977, 7.133], [6.071, 5.987, 7.134], [5.832, 0.048, 8.567], [1.823, 4.059, 8.566], [1.869, 7.962, 8.625], [5.879, 3.952, 8.627], [4.027, 5.829, 9.662], [0.019, 1.818, 9.663], [7.732, 4.905, 10.036], [3.719, 0.894, 10.04], [6.605, 7.293, 10.897], [2.591, 3.294, 10.902], [5.342, 2.695, 11.893], [1.334, 6.699, 11.9], [4.384, 7.56, 12.136], [0.371, 3.556, 12.136], [2.277, 1.431, 12.719], [6.283, 5.442, 12.728], [7.483, 0.883, 12.682], [3.471, 4.888, 12.704], [4.613, 1.263, 14.454], [6.771, 3.257, 14.471], [0.598, 5.271, 14.458], [2.757, 7.28, 14.477], [1.636, 2.307, 15.476], [5.646, 6.321, 15.482], [0.701, 7.302, 16.298], [4.717, 3.296, 16.297], [2.684, 5.208, 16.221], [6.686, 1.199, 16.234], [3.632, 0.289, 17.287], [7.637, 4.298, 17.286], [6.738, 7.26, 18.22], [2.723, 3.253, 18.209], [4.604, 5.32, 18.223], [0.598, 1.309, 18.222], [5.684, 2.274, 19.087], [1.677, 6.284, 19.086], [4.731, 7.39, 20.03], [0.724, 3.384, 20.027], [6.625, 5.185, 20.027], [2.622, 1.183, 20.024], [7.686, 0.272, 21.029], [3.677, 4.284, 21.028]]}}], "notes_on_the_results": {"notes": ["in cell 1 the two interfaces together are rich in the semiconductor's anions, as the search could choose among a face's endings and add atoms; a real contact with fewer to draw on could have another barrier", "at electron barriers under 0.23 eV the Fermi level is inside r²SCAN's own conduction band, whose electrons may hold the barrier up", "the search could add or remove atoms at the chemical potentials given, as if from a reservoir, and the interface energy includes what that gained; had the two crystals been their only source, with pure elements left over, the same cells would give 1.22 J/m², or less if those elements reacted in turn", "the calculated gap is 0.2 to 0.4 eV narrower than the measured one"]}, "run_times": ["structure search with the learned potential PET-MAD, 2 runs (106 to 145 atoms): 548 to 657 s each on 16 vCPUs (AMD EPYC).", "r²SCAN relaxation in our DFT code, 2 runs (106 to 145 atoms): 108 to 334 s each on 16 vCPUs (AMD EPYC, Intel Xeon).", "r²SCAN single point in our DFT code (145 atoms): 707 s on 60 vCPUs (Intel Xeon).", "r²SCAN single point in our DFT code (106 atoms): 147 s on 16 vCPUs (AMD EPYC)."]}